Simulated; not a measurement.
{"material": "AlN with Hf on 8.33% of the cation sites and C on 8.33% of the anion sites, stress-free", "series": ["AlN with 4 X on cation sites and 4 C on anion sites, in a cell of 48 formula units, stress-free: the element X changes", "AlN with n Hf on cation sites and n C on anion sites, in a cell of 48 formula units, stress-free: the number n changes", "Wurtzites with 4 Hf on cation sites and 4 C on anion sites, in a cell of 48 formula units, stress-free: the host changes"], "method": "Plane-wave PAW DFT in our DFT code, with static nuclei, in a neutral periodic cell of 48 formula units, Al44Hf4C4N44. Structures were searched with the learned potential PET-MAD, which also proposed the steps, and relaxed on r²SCAN+rVV10's forces at the k-point (¼, ¼, ¼). Values in r²SCAN, PBEsol and LDA are each relaxed again in that functional, on its own lattice, and HSE06's are single points on the r²SCAN+rVV10 structures. Energies, gaps and charges are taken on four k-points that include Γ, after a search for lower electronic states, which also tries spin in the main method, and in the others if the gap is narrow. A gap is between the last filled and the first empty level there, a defect's included. The smooth cutoff is centred at 570 eV, or 510 eV in HSE06. The cell's size and c/a are free, and it keeps its hexagonal or cubic shape. The cations are in one fixed quasi-random arrangement. Coordinations are Hoppe's effective ones, with their weighted bond lengths. PET-MAD tried each compensating vacancy or guest anion on each site in turn, separately in each stress-free phase. The layered structure is the wurtzite's own cell, relaxed with each column's mean buckling held at zero, so it needn't be a minimum. Rock salt and zinc blende have a quasi-random arrangement of their own. Two cells' levels are lined up by the mean electrostatic potential at their N atoms. There is no vibrational, surface or interface energy.", "known_errors": ["The checks against measurements give mean differences, for r²SCAN+rVV10 unless another method is named. Our marks were set beforehand. A value's is in brackets, and changes between compositions or stresses have to be within 50% of their size, with 80% going the right way.", "The lattice constant a, against AlScN and GaScN films: 0.8% off on 13 values (mark 1%); the changes are 31% off; 9 of 9 go the right way. This met our marks.", "The ratio c/a, against AlScN, AlBN, GaScN and ZnMgO films: 0.9% off on 20 values (mark 1.5%); the changes are 33% off; 12 of 12 go the right way. This met our marks.", "The HSE06 gap, against AlScN, AlBN, AlYN and ZnMgO films: 12% off on 13 values (mark 10%); the changes are 39% off; 7 of 8 go the right way. This missed our marks.", "The dopant's share past which rock salt is lower than wurtzite, against where it first appears in films: 33% off on 4 values (mark 25%). This missed our marks. It's 49% against 35 to 40% in AlScN, 37% against 58% in ZnMgO, and 19% against 30% in AlCrN.", "Other dopants weren't checked, nor the effects of vacancies or strain.", "VASP's r²SCAN+rVV10 differs by 1% on 7 energies (of 339 meV per formula unit on average).", "In undoped crystals, on 33 energies (of 350 meV per formula unit on average), the differences from the RPA are 3% for r²SCAN+rVV10, 5% for r²SCAN, 9% for PBEsol, 6% for LDA and 4% for HSE06.", "A doped cell's stress-free phases are searched twice, the second time harder. So a lower form may remain.", "Another quasi-random arrangement of the dopants changed 36 energies between phases by 5% on average, and 27 meV per formula unit at most."], "energy_over_the_wurtzite_phase_meV_per_formula_unit": {"layered hexagonal (held flat)": {"r²SCAN+rVV10": 188.2, "r²SCAN": 197.2, "PBEsol": 153.2, "LDA": 150.9, "HSE06": 187.5, "methods_agree_on_the_sign": "yes"}, "rock salt": {"r²SCAN+rVV10": 297.8, "r²SCAN": 339.6, "PBEsol": 201.2, "LDA": 190.9, "HSE06": 290.9, "methods_agree_on_the_sign": "yes"}, "zinc blende": {"r²SCAN+rVV10": 75.7, "r²SCAN": 75.2, "PBEsol": 70.8, "LDA": 71.2, "HSE06": 84.4, "methods_agree_on_the_sign": "yes"}}, "lowest_of_these": {"r²SCAN+rVV10": "wurtzite", "r²SCAN": "wurtzite", "PBEsol": "wurtzite", "LDA": "wurtzite", "HSE06": "wurtzite"}, "changes": {"from": "AlN, stress-free", "the layered hexagonal (held flat) phase's energy over the wurtzite phase's, in meV per formula unit": {"r²SCAN+rVV10": -29.2, "r²SCAN": -30.2, "PBEsol": -31.5, "LDA": -30.3, "HSE06": -28.4, "methods_agree_on_the_sign": "yes"}, "the rock salt phase's energy over the wurtzite phase's, in meV per formula unit": {"r²SCAN+rVV10": -3.1, "r²SCAN": -2.6, "PBEsol": -7.5, "LDA": -3.1, "HSE06": 0.5, "methods_agree_on_the_sign": "too close to tell"}, "the zinc blende phase's energy over the wurtzite phase's, in meV per formula unit": {"r²SCAN+rVV10": 27.8, "r²SCAN": 26.9, "PBEsol": 26.3, "LDA": 26.1, "HSE06": 32.1, "methods_agree_on_the_sign": "yes"}, "the wurtzite phase's gap, in eV": {"r²SCAN+rVV10": -1.59, "r²SCAN": -1.57, "PBEsol": -1.29, "LDA": -1.62, "HSE06": -1.63, "methods_agree_on_the_sign": "yes"}, "the wurtzite phase's last filled and first empty levels, in eV": {"HSE06": [0.9, -0.73]}}, "phases": {"wurtzite": {"search": "PET-MAD relaxed 251 starts, of which 251 kept this phase, and r²SCAN+rVV10 refined 18.", "r²SCAN+rVV10": {"a_A": 3.174, "c_A": 4.944, "c_over_a": 1.558, "mean_u": 0.3915, "least_and_most_buckling_of_a_column_A": [0.35, 0.59], "volume_per_cation_site_A3": 21.56, "by_element": {"Al": {"coordination": 4.0, "bond_A": 1.904, "bader_charge_e": 2.49}, "Hf": {"coordination": 4.3, "bond_A": 2.096, "bader_charge_e": 2.34}, "N": {"coordination": 3.9, "bond_A": 1.908, "bader_charge_e": -2.44}, "C": {"coordination": 4.1, "bond_A": 1.98, "bader_charge_e": -2.94}}}, "r²SCAN": {"a_A": 3.177, "c_A": 4.952}, "PBEsol": {"a_A": 3.182, "c_A": 4.945}, "LDA": {"a_A": 3.158, "c_A": 4.905}, "gap_eV": {"r²SCAN+rVV10": 3.3, "r²SCAN": 3.33, "PBEsol": 2.82, "LDA": 2.8, "HSE06": 4.0}, "lowest_sites_found": [{"what": "C", "bonded_sites": ["Al", "Al", "Al", "Al"], "nearest_dopant_A": 3.1}, {"what": "C", "bonded_sites": ["Al", "Al", "Al", "Hf"], "nearest_dopant_A": 1.9}, {"what": "C", "bonded_sites": ["Al", "Al", "Al", "Al"], "nearest_dopant_A": 3.1}, {"what": "C", "bonded_sites": ["Al", "Al", "Al", "Al"], "nearest_dopant_A": 3.1}]}, "layered hexagonal (held flat)": {"r²SCAN+rVV10": {"a_A": 3.334, "c_A": 4.237, "c_over_a": 1.271, "mean_u": 0.5, "least_and_most_buckling_of_a_column_A": [0.0, 0.0], "volume_per_cation_site_A3": 20.39, "by_element": {"Al": {"coordination": 4.5, "bond_A": 1.958, "bader_charge_e": 2.52}, "Hf": {"coordination": 4.8, "bond_A": 2.099, "bader_charge_e": 2.29}, "N": {"coordination": 4.5, "bond_A": 1.964, "bader_charge_e": -2.46}, "C": {"coordination": 4.8, "bond_A": 2.003, "bader_charge_e": -2.86}}}, "r²SCAN": {"a_A": 3.337, "c_A": 4.245}, "PBEsol": {"a_A": 3.345, "c_A": 4.237}, "LDA": {"a_A": 3.32, "c_A": 4.195}, "gap_eV": {"r²SCAN+rVV10": 2.81, "r²SCAN": 2.83, "PBEsol": 2.37, "LDA": 2.34, "HSE06": 3.55}, "last_filled_and_first_empty_levels'_shifts_from_the_wurtzite_phase_eV": {"HSE06": [0.73, 0.28]}}, "rock salt": {"search": "PET-MAD relaxed 251 starts, of which 251 kept this phase, and r²SCAN+rVV10 refined 13.", "r²SCAN+rVV10": {"a_A": 4.114, "volume_per_cation_site_A3": 17.4, "by_element": {"Al": {"coordination": 5.9, "bond_A": 2.042, "bader_charge_e": 2.53}, "Hf": {"coordination": 6.0, "bond_A": 2.154, "bader_charge_e": 2.31}, "N": {"coordination": 5.9, "bond_A": 2.047, "bader_charge_e": -2.49}, "C": {"coordination": 5.8, "bond_A": 2.071, "bader_charge_e": -2.81}}}, "r²SCAN": {"a_A": 4.119}, "PBEsol": {"a_A": 4.121}, "LDA": {"a_A": 4.087}, "gap_eV": {"r²SCAN+rVV10": 2.54, "r²SCAN": 2.56, "PBEsol": 2.07, "LDA": 2.05, "HSE06": 3.17}, "last_filled_and_first_empty_levels'_shifts_from_the_wurtzite_phase_eV": {"HSE06": [0.65, -0.17]}, "lowest_sites_found": [{"what": "C", "bonded_sites": ["Al", "Al", "Al", "Al", "Hf", "Hf"], "nearest_dopant_A": 2.1}, {"what": "C", "bonded_sites": ["Al", "Al", "Al", "Al", "Hf", "Hf"], "nearest_dopant_A": 2.1}, {"what": "C", "bonded_sites": ["Al", "Al", "Al", "Al", "Hf", "Hf"], "nearest_dopant_A": 2.1}, {"what": "C", "bonded_sites": ["Al", "Al", "Al", "Al", "Al", "Hf"], "nearest_dopant_A": 2.1}]}, "zinc blende": {"search": "PET-MAD relaxed 251 starts, of which 251 kept this phase, and r²SCAN+rVV10 refined 18.", "r²SCAN+rVV10": {"a_A": 4.428, "volume_per_cation_site_A3": 21.71, "by_element": {"Al": {"coordination": 4.0, "bond_A": 1.906, "bader_charge_e": 2.48}, "Hf": {"coordination": 4.0, "bond_A": 2.06, "bader_charge_e": 2.15}, "N": {"coordination": 4.0, "bond_A": 1.909, "bader_charge_e": -2.45}, "C": {"coordination": 3.9, "bond_A": 1.979, "bader_charge_e": -2.55}}}, "r²SCAN": {"a_A": 4.434}, "PBEsol": {"a_A": 4.437}, "LDA": {"a_A": 4.402}, "gap_eV": {"r²SCAN+rVV10": 2.61, "r²SCAN": 2.64, "PBEsol": 2.1, "LDA": 2.11, "HSE06": 3.18}, "last_filled_and_first_empty_levels'_shifts_from_the_wurtzite_phase_eV": {"HSE06": [0.08, -0.74]}, "lowest_sites_found": [{"what": "C", "bonded_sites": ["Al", "Al", "Al", "Hf"], "nearest_dopant_A": 1.9}, {"what": "C", "bonded_sites": ["Al", "Al", "Hf", "Hf"], "nearest_dopant_A": 1.9}, {"what": "C", "bonded_sites": ["Al", "Al", "Hf", "Hf"], "nearest_dopant_A": 1.9}, {"what": "C", "bonded_sites": ["Al", "Al", "Al", "Hf"], "nearest_dopant_A": 1.9}]}}, "r²SCAN+rVV10_structure_of_the_wurtzite_phase": {"cell_A": [[9.521, 0.0, 0.0], [0.0, 10.993, 0.0], [0.0, 0.0, 9.888]], "fractional_positions": {"Al": "0.0007 0.0022 0.0009; 0.1657 0.2508 0.0004; 0.0010 0.1651 0.2523; 0.1561 0.4145 0.2466; 0.9923 0.0011 0.5053; 0.1593 0.2501 0.5053; 0.9991 0.1673 0.7529; 0.1628 0.4183 0.7546; 0.9985 0.5007 0.0008; 0.1654 0.7507 0.0000; 0.0046 0.6647 0.2528; 0.1550 0.9149 0.2472; 0.9940 0.4981 0.5047; 0.1584 0.7530 0.5060; 0.9996 0.6667 0.7523; 0.1648 0.9178 0.7537; 0.3317 0.0008 0.0130; 0.4991 0.2471 0.0013; 0.3301 0.1754 0.2486; 0.5060 0.4073 0.2600; 0.5054 0.2408 0.5026; 0.3296 0.1595 0.7542; 0.3340 0.5017 0.0111; 0.4931 0.7551 0.9962; 0.3279 0.6816 0.2487; 0.5071 0.9206 0.2493; 0.5103 0.7513 0.5050; 0.3294 0.6720 0.7520; 0.4996 0.9175 0.7515; 0.6678 0.9984 0.0003; 0.8349 0.2471 0.0035; 0.6681 0.1633 0.2500; 0.8369 0.4088 0.2526; 0.6755 0.9984 0.5049; 0.8318 0.2491 0.5013; 0.6706 0.1604 0.7553; 0.8393 0.4151 0.7544; 0.6673 0.4896 0.9976; 0.8426 0.7544 0.0002; 0.8373 0.9209 0.2529; 0.6805 0.5046 0.5019; 0.8358 0.7508 0.5014; 0.6727 0.6718 0.7651; 0.8359 0.9163 0.7533", "Hf": "0.3310 0.9966 0.4695; 0.4996 0.4167 0.7233; 0.3252 0.5072 0.4637; 0.6666 0.6637 0.2194", "N": "0.9967 0.0033 0.1920; 0.1613 0.2513 0.1917; 0.9978 0.1642 0.4461; 0.1441 0.4076 0.4409; 0.9996 0.0021 0.6964; 0.1667 0.2507 0.6974; 0.0005 0.1671 0.9436; 0.1670 0.4181 0.9465; 0.9933 0.5008 0.1924; 0.1605 0.7515 0.1910; 0.0007 0.6625 0.4462; 0.1425 0.9108 0.4420; 0.9998 0.5000 0.6962; 0.1631 0.7532 0.6963; 0.0029 0.6663 0.9428; 0.1665 0.9179 0.9456; 0.5024 0.2464 0.1940; 0.3294 0.1814 0.4442; 0.3307 0.9963 0.6894; 0.5004 0.2299 0.6954; 0.3311 0.1655 0.9459; 0.4964 0.4125 0.9402; 0.4879 0.7614 0.1891; 0.3336 0.6959 0.4436; 0.5217 0.9116 0.4438; 0.3161 0.5100 0.6867; 0.5025 0.7491 0.6974; 0.3297 0.6674 0.9434; 0.4971 0.9216 0.9430; 0.6723 0.9987 0.1918; 0.8354 0.2453 0.1958; 0.6700 0.1605 0.4433; 0.8361 0.4140 0.4443; 0.6698 0.9969 0.6965; 0.8319 0.2495 0.6943; 0.6680 0.1654 0.9462; 0.8366 0.4109 0.9442; 0.6704 0.4784 0.1919; 0.8507 0.7586 0.1949; 0.6724 0.6676 0.4397; 0.8348 0.9157 0.4451; 0.6853 0.5096 0.6963; 0.8361 0.7522 0.6945; 0.8366 0.9193 0.9436", "C": "0.3302 0.0016 0.2170; 0.5129 0.4123 0.4691; 0.3343 0.5037 0.2177; 0.6682 0.6658 0.9665"}}, "run_times": ["one phase's search with PET-MAD, and its r²SCAN+rVV10 relaxations in our DFT code, 6 runs (96 atoms): 463 to 3,261 s each on 8 vCPUs (AMD EPYC, Intel Xeon).", "one route's r²SCAN+rVV10 relaxations and elastic bands in our DFT code, with starts and steps from PET-MAD (96 atoms): 2,544 s on 8 vCPUs (Intel Xeon).", "r²SCAN+rVV10 single points in our DFT code, with a search for lower electronic states and Bader charges (96 atoms): 1,991 s on 8 vCPUs (Intel Xeon).", "the phases, bands and saddle relaxed again in r²SCAN, in our DFT code, with steps from PET-MAD (96 atoms): 368 s on 8 vCPUs (AMD EPYC).", "r²SCAN single points in our DFT code, with a search for lower electronic states (96 atoms): 980 s on 8 vCPUs (Intel Xeon).", "the phases, bands and saddle relaxed again in PBEsol, in our DFT code, with steps from PET-MAD (96 atoms): 292 s on 8 vCPUs (AMD EPYC).", "PBEsol single points in our DFT code, with a search for lower electronic states (96 atoms): 160 s on 8 vCPUs (Intel Xeon).", "the phases, bands and saddle relaxed again in LDA, in our DFT code, with steps from PET-MAD (96 atoms): 494 s on 8 vCPUs (Intel Xeon).", "LDA single points in our DFT code, with a search for lower electronic states (96 atoms): 95 s on 8 vCPUs (Intel Xeon).", "HSE06 single points in our DFT code, with a search for lower electronic states (96 atoms): 36 s on one H100."]}